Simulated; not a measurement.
{"formula": "Ac2MgRhO6", "space_group": "P2_1/c", "property": "plasma frequency and Fermi velocity", "method": {"name": "r²SCAN", "program": "The DFT code and BoltzTraP2 26.3.1", "known_error": "In our tests on 28 metals, its plasma frequencies missed the measured ones by 13% in the median and were mostly too high, most of all in the magnets Fe and FeSn, at 1.7 and 2.6 times the measured."}, "notes": ["BoltzTraP2 interpolated the bands from 586 irreducible k-points. The sums over the Fermi surface are at 300 K, without spin–orbit coupling. The plasma frequency is Drude's, unscreened. All electrons are taken to have one mean free path λ, which isn't calculated. Correlations that make electrons heavier are left out.", "These are the figures of the magnetic order that is given, and can change much with that order.", "The remaining notes are on the crystal's structure and ground state.", "Without a U, r²SCAN can turn an insulating oxide or halide with moments into a metal.", "The magnetic orders were compared without spin–orbit coupling, which is strong on Rh, and can change which is lowest.", "r²SCAN can give a metal moments that are too large, or that the real one lacks, and can choose the wrong order."], "caution": "Some of these results are doubtful; see the notes after them.", "structure": {"cell": {"a": 5.72, "b": 5.638, "c": 9.767, "beta": 125.91}, "sites": [["Mg", "2a", 0, 0, 0], ["Rh", "2d", 0.5, 0, 0.5], ["Ac", "4e", 0.253, 0.0059, 0.75], ["O", "4e", 0.1976, 0.0009, 0.2538], ["O", "4e", 0.2753, 0.7419, 0.0324], ["O", "4e", 0.2907, 0.2479, 0.0292]], "relaxed_in": "r²SCAN", "starting_structure": "a calculated one from the Alexandria database"}, "values": {"plasma_frequency_eV": 0.5, "rms_fermi_velocity_1e5_m_per_s": 0.92, "resistivity_times_mean_free_path_1e-16_ohm_m2": 195, "lowest_plasma_frequency_eV": 0.47, "highest_plasma_frequency_eV": 0.54, "resistivity_times_mean_free_path_along_best_axis_1e-16_ohm_m2": 171, "resistivity_times_mean_free_path_along_worst_axis_1e-16_ohm_m2": 219, "spin_polarisation_of_current_percent": -100}, "ground_state": {"method": "r²SCAN", "program": "dft", "energy_above_hull_meV_per_atom": 0, "magnetic_order": "ferromagnetic"}, "notes_on_the_results": {"notes": ["The plasma frequency is 0.54 eV at 6° from the normal to the bc plane, 0.48 along b and 0.47 at 6° from c, with a root mean square of 0.50.", "The resistivity times λ is 171 × 10⁻¹⁶ Ω m² at 13° from the normal to the bc plane, 202 along b and 219 at 13° from c, with a harmonic mean of 195.", "The mean plasma frequency is 0.00 eV for the majority spin and 0.50 eV for the minority spin, which add in squares. In these sums the two spins have 0.00 and 0.14 states per eV and atom. With one relaxation time, the current's spin polarisation is 100%, in favour of the minority spin.", "In this method it has few carriers, whose number rests on a slight overlap of the bands, so these figures are only rough."]}, "run_times": {"this_property": ["r²SCAN single point with band energies, 6 runs (20 atoms, 400 k-points, spin-polarised): from 2.3 min (bands at 320 k-points) to 6.1 min (bands at 293 k-points) on 16 vCPUs (Intel Xeon), summing to 27 min.", "BoltzTraP2, band interpolation and Boltzmann transport, 3 runs (20 atoms, 10 bands): from 3 s (84 irreducible k-points) to 6 s (586 irreducible k-points) on 4 vCPUs (AMD EPYC), summing to 12 s.", "Together these used 7.2 vCPU-hours."]}}